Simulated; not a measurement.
{"material": "amorphous Co₃₄P₂₅Fe₂₃Ta₁₈", "nominal_atomic_percent": {"Co": 34.0, "Fe": 23.0, "P": 25.0, "Ta": 18.0}, "how_its_cells_were_made": "The learned potential PET-OMat-S 1.0 cooled 4 melts of about 100 atoms (starting temperature 1900 to 2000 K) at 21 to 22 K/ps, with its pressure corrected to DFT's, to 45% of their starting temperature, and then to 300 K in a few ps. VASP, in r²SCAN at one k-point, with collinear spin from a ferromagnetic start, then relaxed each glass's atoms and volume at 0 K. So fast a quench leaves more disorder than a real glass has, and the composition may really crystallise or unmix.", "cell": "Number 4 of 4. One cell's values scatter about the glass's.", "atoms_in_the_cell": {"Co": 35, "Fe": 23, "P": 25, "Ta": 18}, "structure": {"method": "A learned potential's quench, relaxed in r²SCAN by VASP.", "cubic_cell_side_angstrom": 10.745, "positions_angstrom": {"Co": [[8.63, 2.46, 2.64], [2.87, 0.33, 10.28], [2.45, 1.75, 2.83], [3.68, 1.88, 6.79], [10.24, 2.61, 9.85], [5.94, 3.12, 5.66], [5.61, 3.47, 10.07], [1.76, 7.99, 5.82], [5.58, 0.73, 10.54], [1.61, 2.15, 0.56], [1.58, 5.57, 9.12], [4.82, 7.43, 8.18], [1.4, 9.39, 3.26], [8.59, 7.54, 10.61], [8.59, 1.54, 8.09], [0.08, 7.71, 9.87], [7.23, 6.02, 1.48], [7.37, 9.57, 3.21], [3.51, 8.3, 4.14], [2.0, 8.91, 0.65], [3.61, 3.88, 8.15], [6.41, 0.97, 2.18], [1.91, 2.07, 8.76], [9.74, 2.34, 5.97], [6.63, 3.59, 1.6], [10.18, 1.15, 1.16], [8.23, 3.81, 4.64], [8.32, 3.89, 8.79], [4.4, 2.28, 1.28], [9.46, 4.9, 6.48], [6.07, 6.24, 9.9], [7.3, 5.6, 6.0], [0.5, 9.32, 7.67], [9.57, 10.64, 6.47], [4.23, 7.56, 0.12]], "Fe": [[1.22, 1.04, 6.41], [8.06, 10.21, 0.51], [1.75, 4.11, 3.93], [9.84, 5.39, 10.45], [9.71, 9.67, 4.03], [6.2, 5.15, 3.7], [6.08, 2.11, 8.15], [4.34, 3.53, 3.4], [3.49, 5.8, 3.28], [6.83, 7.89, 6.88], [3.11, 3.95, 10.41], [9.6, 7.92, 6.22], [5.51, 7.54, 2.73], [3.07, 6.09, 7.26], [5.89, 9.49, 1.31], [10.74, 6.03, 4.84], [9.09, 9.14, 8.67], [7.23, 10.29, 7.16], [0.44, 6.71, 7.38], [2.85, 10.61, 4.85], [3.86, 4.26, 5.69], [4.69, 1.27, 4.13], [9.87, 6.36, 1.89]], "P": [[7.8, 3.26, 6.78], [8.44, 4.71, 2.63], [7.32, 0.25, 9.24], [6.5, 2.73, 3.55], [8.0, 9.25, 5.34], [3.22, 7.71, 2.1], [7.6, 8.09, 1.67], [0.68, 9.85, 5.43], [3.79, 8.52, 6.5], [2.62, 3.88, 1.87], [10.66, 1.95, 7.86], [2.55, 2.26, 4.94], [3.78, 5.9, 9.53], [10.4, 4.64, 8.38], [0.96, 4.01, 10.45], [1.39, 0.15, 1.53], [10.43, 3.76, 4.6], [7.4, 4.74, 10.5], [5.62, 0.94, 6.21], [4.31, 9.59, 10.44], [4.02, 2.05, 9.5], [8.79, 0.31, 2.51], [10.67, 7.73, 3.45], [2.26, 10.74, 8.06], [2.25, 5.96, 5.15]], "Ta": [[10.23, 9.01, 1.35], [8.44, 6.51, 8.34], [3.84, 10.35, 2.24], [1.35, 3.85, 6.71], [0.11, 1.17, 3.91], [0.28, 0.04, 9.8], [5.0, 6.58, 5.35], [5.52, 9.53, 4.85], [2.41, 8.25, 8.91], [10.71, 3.68, 1.96], [8.05, 7.06, 4.0], [6.55, 8.64, 9.61], [8.0, 2.13, 0.07], [4.79, 5.24, 1.19], [5.79, 4.96, 7.83], [4.68, 10.27, 8.05], [1.6, 6.25, 0.85], [7.8, 1.05, 4.84]]}}, "density": {"method": "The volume that VASP's r²SCAN gave after the learned potential's quench.", "known_error": "Against 31 measured amorphous metals it was 3% high on average, and its root-mean-square error in a change was 9%.", "g_per_cm3": 9.88}}